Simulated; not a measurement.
{"formula": "Sr4YTi3O12", "space_group": "Im-3m", "property": "Bader charges", "method": {"name": "r²SCAN, with Bader's analysis of the density", "program": "our DFT code", "known_error": "In our tests on over 100 crystals, our DFT code's and VASP's mean charges of an element differed by 0.01 e in the median, and by about 0.3 e at most, in perchlorates, where our DFT code's match a calculation with all the electrons."}, "notes": ["A Bader charge is not an oxidation state: in a salt it's usually smaller, and in an alloy it also counts how the atoms share the space.", "Our own script averages the atoms' charges, and gives any maximum of the density on a bond between two like atoms of a non-metal or metalloid to those atoms.", "Electrons between the atoms, as in an electride, count as an atom's unless the density has a maximum there.", "The remaining notes are on the crystal's structure and ground state.", "Without a U, r²SCAN can turn an insulating oxide or halide with moments into a metal.", "r²SCAN can give a metal moments that are too large, or that the real one lacks, and can choose the wrong order."], "caution": "The crystal's structure or ground state is in some doubt; see the notes after the results.", "structure": {"cell": {"a": 8.044}, "sites": [["Sr", "8c", 0.25, 0.25, 0.25], ["Y", "2a", 0, 0, 0], ["Ti", "6b", 0, 0.5, 0.5], ["O", "12d", 0.25, 0, 0.5], ["O", "12e", 0.2674, 0, 0]], "relaxed_in": "r²SCAN", "starting_structure": "a calculated one from the Alexandria database"}, "values": {"mean_charges_e": {"Sr": 1.64, "Y": 2.16, "Ti": 2.35, "O": -1.31}, "mean_basin_volumes_Å3": {"Sr": 16.6, "Y": 10.9, "Ti": 6.7, "O": 13.6}}, "ground_state": {"method": "r²SCAN", "program": "our DFT code", "energy_above_hull_meV_per_atom": 99, "magnetic_order": "ferromagnetic", "kind_of_order_is_decided_in_this_method": false}, "notes_on_the_results": {"notes": ["The remaining notes are on the crystal's structure and ground state.", "The magnetic order is undecided, since the lowest states are too close to rank with confidence.", "The ground state's Fermi level lies about 0.2 eV below a gap of about 2.7 eV, with 1 hole between them for every 20 atoms. A functional without exact exchange, or a high symmetry, can spread out a carrier that the real crystal traps."]}, "run_times": {"this_property": ["Our DFT code, r²SCAN single point with Bader charges (20 atoms, 7×7×7 k-mesh, spin-polarised): 26 s on 16 vCPUs (Intel Xeon)."]}}